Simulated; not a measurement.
{"material": "amorphous Si₅₂Ba₃₀B₁₈ oxide", "nominal_atomic_percent": {"B": 6.9, "Ba": 11.49, "O": 61.69, "Si": 19.92}, "how_its_cells_were_made": "The learned potential PET-MAD-S 1.6 cooled 6 melts of about 100 atoms (starting temperature 4000 to 4400 K) at 110 to 120 K/ps, with its pressure corrected to DFT's, to 45% of their starting temperature, and then to 300 K in a few ps. VASP, in r²SCAN+rVV10 without spin, then relaxed each glass's atoms and volume at 0 K. Springs kept the hot anions from pairing. So fast a quench leaves more disorder than a real glass has, and the composition may really crystallise or unmix.", "cell": "Number 1 of 6. One cell's values scatter about the glass's.", "atoms_in_the_cell": {"B": 6, "Ba": 12, "O": 61, "Si": 20}, "structure": {"method": "A learned potential's quench, last relaxed in r²SCAN+rVV10 by our DFT code.", "cubic_cell_side_angstrom": 11.611, "positions_angstrom": {"B": [[7.82, 0.42, 6.61], [5.39, 8.91, 9.61], [9.38, 5.11, 1.99], [1.65, 0.92, 7.72], [4.9, 8.92, 0.26], [9.51, 3.56, 11.58]], "Ba": [[11.08, 6.99, 11.57], [4.62, 0.62, 6.19], [9.99, 1.56, 9.16], [3.71, 4.6, 4.79], [11.2, 6.2, 4.26], [8.11, 8.41, 2.9], [11.19, 10.63, 6.29], [7.82, 3.76, 5.05], [2.02, 10.0, 9.56], [7.21, 5.26, 9.4], [3.35, 2.66, 10.16], [11.43, 2.41, 2.46]], "O": [[7.15, 1.5, 6.17], [1.72, 6.37, 6.87], [0.61, 0.36, 8.38], [5.93, 10.02, 3.34], [7.45, 11.16, 1.65], [5.78, 5.11, 0.8], [3.58, 8.8, 3.22], [0.85, 3.42, 4.63], [2.13, 6.15, 3.77], [11.31, 9.74, 10.79], [9.52, 4.18, 2.97], [10.22, 8.97, 4.21], [5.48, 9.76, 8.55], [8.87, 7.31, 10.16], [1.03, 9.65, 3.46], [4.43, 9.91, 5.51], [10.65, 2.92, 11.53], [0.44, 0.13, 0.86], [1.84, 3.76, 7.06], [7.95, 9.7, 11.15], [2.74, 0.46, 11.15], [5.09, 7.72, 0.88], [9.23, 4.76, 0.62], [6.99, 10.8, 6.6], [2.91, 1.04, 8.17], [10.97, 2.97, 6.84], [9.42, 6.46, 2.23], [4.24, 3.03, 1.65], [9.61, 0.01, 0.13], [0.71, 5.29, 1.67], [4.41, 9.03, 10.56], [9.08, 0.3, 7.07], [2.44, 1.16, 2.1], [6.75, 2.68, 1.12], [2.48, 10.16, 1.31], [11.44, 5.1, 8.24], [3.38, 5.77, 1.5], [1.37, 1.31, 6.34], [3.47, 7.46, 8.53], [9.02, 3.93, 8.27], [7.26, 0.74, 10.92], [5.87, 2.93, 10.17], [1.63, 7.74, 1.76], [5.01, 0.63, 2.25], [6.0, 4.17, 3.29], [8.4, 3.11, 10.8], [6.03, 5.6, 6.12], [3.99, 7.27, 6.1], [5.28, 10.09, 0.79], [10.55, 9.73, 1.73], [2.33, 5.16, 9.16], [6.41, 8.02, 9.89], [5.76, 7.77, 4.41], [6.56, 8.09, 6.86], [8.12, 9.39, 8.53], [3.86, 2.08, 4.16], [4.22, 6.05, 10.6], [1.88, 9.01, 7.03], [9.78, 5.27, 6.1], [10.86, 11.56, 3.76], [1.8, 7.39, 10.55]], "Si": [[7.99, 8.58, 9.94], [2.73, 7.69, 7.05], [4.81, 9.14, 4.22], [8.05, 11.21, 0.13], [2.18, 9.08, 2.49], [0.82, 2.83, 6.09], [5.62, 7.12, 5.94], [6.99, 2.37, 11.15], [10.93, 10.65, 0.4], [11.03, 10.05, 3.3], [5.87, 10.93, 2.03], [2.9, 6.59, 9.79], [3.88, 1.75, 2.63], [2.09, 0.08, 0.91], [6.81, 9.53, 7.55], [1.94, 6.15, 2.19], [5.74, 3.77, 1.8], [4.6, 6.19, 0.57], [10.22, 4.39, 7.34], [1.39, 5.12, 7.83]]}}, "density": {"method": "The volume that VASP's r²SCAN+rVV10 gave after the learned potential's quench.", "known_error": "It was 4% from the measured density (root mean square) in 45 oxide glasses and dense films.", "g_per_cm3": 3.45}, "thermal_conductivity": {"method": "Calculated by the harmonic theory of Allen and Feldman, in r²SCAN+rVV10 without spin, by our plane-wave PAW DFT code. That relaxed the cell's atoms again at its volume, to 0.003 eV/Å, and found its force constants by perturbation theory, at 500 eV and Γ. They were interpolated to 4×4×4 wavevectors, with the long-ranged forces of the Born charges. A mode's diffusivity sums its couplings to the others by the heat flux, and we gave that sum's delta function a Gaussian's standard deviation of 1.3 meV, which is four spacings of the lower half of the modes. The modes have Bose–Einstein statistics, and the structure is frozen at every temperature. Anharmonicity, the long free paths of sound waves, any electrons' heat and a film's interfaces are left out.", "known_error": "It usually reads low, and it failed its check on films. For about 55 bulk oxide glasses at room temperature, it gave a median 0.8 of the measured value, and 0.65 to 1.1 for eight in ten. About a quarter of those were measured as diffusivities, which we multiplied by our own heat capacities. For 19 oxide and nitride films the median was 0.8 too, but that range was 0.5 to 1.6, and it predicted the changes between one laboratory's films no better than assuming none. In–Zn and In–Ga–Zn oxides read 0.45 to 0.75, and no oxide of Hf or Zr could be checked. Other temperatures are nearly unchecked, and the cold values can be much lower still, as Si₃N₄'s was at 100 K.", "cautions": ["Some of these results are doubtful; see the notes after them."], "at_300_k_w_per_m_k": 0.483, "along_x_y_and_z_at_300_k_w_per_m_k": [0.477, 0.535, 0.438], "by_temperature_w_per_m_k": {"100 K": 0.292, "150 K": 0.366, "200 K": 0.417, "250 K": 0.455, "300 K": 0.483, "400 K": 0.524, "500 K": 0.55, "600 K": 0.568}, "notes_on_the_results": {"cautions": ["In this cell, some interpolated modes away from Γ are imaginary, and are left out."]}}, "dielectric_response": {"method": "Perturbation theory in r²SCAN+rVV10 by our DFT code, on a shifted 2×2×2 mesh, with the ions' part from the harmonic modes at Γ. One soft mode can dominate that part in a cell.", "known_error": "These weren't themselves checked against measurements. In 356 oxide cells both constants were a median 2% above those of a method in VASP, whose static constant erred by about 25% against measured oxides. That one was 1.6 to 1.8 times too high for five of nine films with much La or Zr, and only 0.4 to 0.6 of the four highest measured constants, those of Nb₂O₅, SrTa₂O₆, LaLuO₃ and a bismuth borate.", "electronic_dielectric_constant": 2.53, "static_dielectric_constant": 7.71, "mean_born_charges_e": {"B": 2.1, "Ba": 2.59, "O": -1.73, "Si": 3.1}}, "run_times": ["r²SCAN+rVV10 relaxation, perturbation theory with a field and Allen–Feldman sums in our DFT code (99 atoms): 534 s on 16 vCPUs (AMD EPYC)."]}